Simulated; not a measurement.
{"subject": "A step of wet etching: the Ge–O bond of GeH(GeH₃)₂–OH, attacked in water by HCl, with 3 further water molecules", "context": "The cluster is a free molecule that stands for one site of germanium, with no lattice to hold it. The etchant is met in hydrochloric acid and the SC-2 clean. Clusters and etchants are crossed systematically, so this needn't be a workable etch, and one step's rate isn't a film's etch rate.", "cluster_smiles": "[GeH3][GeH:1]([GeH3])[OH:2]", "etchant_smiles": "[ClH:3]", "numbered_atoms": "1 is the centre, 2 leaves it, and 3 or an atom like it attacks. Protons on N, O, S and halogens are free to move, so the names are of the starting forms.", "total_charge": 0, "method": {"search": "A learned potential (OrbMol-v2), with a correction for the solvent that we fitted to DFT, searched at random for the complexes, intermediates and saddles, with protons passing directly or by way of the other molecules. It kept only paths on which the named etchant breaks the named bond, though a water may bind the centre too, and which leave the cluster's other bonds whole. So an attack by another of the molecules, on another bond or on a capping group may be faster. Most of that search ran on a quicker network that we taught to copy the potential, which then refined the lowest. All structures are closed shells, so no path by way of radicals, or of the solid's own electrons and holes, was searched.", "structures_and_vibrations": "B3LYP-D4 in PySCF, in a C-PCM continuum of water with SMD's radii (but at least 2 Å for metals), then converged the lowest candidates, followed each saddle downhill to both its ends by relaxations in short steps, and gave the vibrations, by differences of its forces. Its basis is def2-SVP on H to F, and def2-TZVP on heavier atoms without the main groups' f functions, with diffuse functions on N, chalcogens and halogens. Every structure, vibration and energy here is from DFT or beyond. ", "energies": "Final energies are single points by PySCF, in the def2-TZVPD basis with density fitting, in SMD's continuum of water at 25 °C, with SMD18's radii for Br and I and at least 2 Å for each metal. Elements past Kr have def2's scalar-relativistic core potentials, and there is no other relativity, no spin–orbit coupling and no counterpoise correction. The second continuum is C-PCM, with 1.2 times the van der Waals radii (1.32 Å for H, and at least 2.4 Å for metals) and no surface tensions. The values in a vacuum are on the same structures. There most ions with two or more negative charges don't bind their last electrons, which only the basis holds in. CCSD(T) is a composite estimate of its basis limit in a vacuum, with ωB97M-V's solvation energy added: Hartree–Fock in quadruple zeta, MP2's correlation extrapolated from triple and quadruple zeta (both by PySCF), and Psi4's DLPNO-CCSD(T) less its local MP2 in triple zeta, with its normal cut-offs, but for a tight one on pairs and looser ones on triples. The bases are jun-cc-pV(n+d)Z for H, B to F and Al to Cl, cc-pwCVnZ for the d block, and aug-cc-pwCVnZ less its highest diffuse shell for the heavier p block, with core potentials from Cu on. The d block's outer cores and the heavier p block's d shells are correlated, and other cores are frozen. On 14 small reactions of ours, the local approximation was 0.014 eV (0.6% of their mean size) from canonical CCSD(T) on average, and at most 0.04 eV (3%), and bound every complex a little too weakly.", "charges_and_bond_orders": "Charges, Wiberg's bond orders (both in intrinsic atomic orbitals) and frontier levels are ωB97M-V's in SMD. Atoms are numbered by their lines in that point's own structure, and angles are in degrees.", "free_energies": "A free energy adds to each method's energy the zero-point and thermal terms of a rigid rotor and harmonic oscillator, with Grimme's free-rotor entropy for soft modes, at 1 mol/L. Each state is the lowest arrangement that was found for it, with no symmetry number or entropy of conformers, so values are for one bond. Changes of conformer and of hydrogen bonds, the moves of protons away from an intermediate's centre or within the reactants' and products' complexes, and a metal's uptake of water are all taken to be fast.", "barriers_and_rates": "The barrier is the largest rise in free energy along the path, from the separate reactants, their complex, or any intermediate that is reached before that rise's top. B3LYP-D4, with estimated thermal terms, judges which minima off the path are so reached. But where such a minimum seemed deep enough to raise the barrier, and its way in lay within about 30 kJ/mol of that top, ωB97M-V at 25 °C settles it for all methods. Every method's barrier is along the path that is lowest by ωB97M-V, which needn't be its own lowest. Rates are Eyring's, with no tunnelling or recrossing. The continuum is that of pure water at 25 °C at every temperature, which is a rough stand-in for a hot or concentrated bath, and its own entropy is counted in the energy. Bringing molecules together costs a gas's entropy here, so a barrier from the separate reactants probably grows too fast with temperature, by roughly 15 kJ/mol in 100 K, and these rates give no reliable activation energy."}, "known_errors": "These calculations missed their check against measurements, in every method. On 31 measured rates of molecules in water, ωB97M-V's barriers are 13 kJ/mol (17%) off on average, which is over a hundredfold in rate. It orders 49 of 53 clearly different pairs of molecules' rates rightly, but its differences are about as far off as the measured ones are large. Against 19 etch rates of Si, Ge and their compounds, each taken as one site's barrier, it's 27 kJ/mol (30%) off, and orders only 16 of 21 clear pairs rightly, so it doesn't predict selectivities. Its 22 activation energies are 30 kJ/mol (51%) too low on average. No molecule tested an oxidation, fluoride's attack on Si, or any bond of Si or Ge but Si–O, and nothing tested HfO₂, ZrO₂, a low-k film or any III–V compound but AlN. In our own tests, three new searches in place of the one, with an earlier and less thorough way of following them up, moved 102 barriers by 4 kJ/mol (6%) on average, 13 of them by over 10, and by at most 26. Converging and vibrating the structures again in a triple-zeta basis on every atom moved 21 smaller cases' barriers by 1.2 kJ/mol (1.4%) on average, and by at most 4. The forces leave out the grid's response. Adding it, on a finer grid, moved 34 structures' free energies by 0.3 kJ/mol on average (0.4% of a typical barrier), and by at most 3.", "separate_reactants": {"about": "The zero of every level is the cluster alone at 1 mol/L, and the etchant together with its waters at 1 mol/L, each in the continuum. That leaves out the coming together of Cl⁻ and H₃O⁺ from a dilute bath, whose free energy is +22 kJ/mol by ωB97M-V at 1 mol/L, from three waters round each.", "cluster": {"centre": "Ge2", "centre's_charge": 0.59, "centre's_neighbours": [{"atoms": "Ge2–O1", "group": "OH, which leaves", "length_ang": 1.845, "bond_order": 0.73, "charge": -0.89, "hydrogen_bonds_accepted": 0}, {"atoms": "Ge2–Ge3", "group": "GeH₃", "length_ang": 2.444, "bond_order": 0.96, "charge": 0.25, "angle_from_the_leaving_atom": 108}, {"atoms": "Ge2–Ge4", "group": "GeH₃", "length_ang": 2.443, "bond_order": 0.96, "charge": 0.25, "angle_from_the_leaving_atom": 108}, {"atoms": "Ge2–H6", "group": "H", "length_ang": 1.544, "bond_order": 0.95, "charge": -0.09, "angle_from_the_leaving_atom": 101}], "highest_filled_eV": -9.004, "lowest_empty_eV": 1.026}, "etchant_with_its_waters": {"molecules": "Cl⁻ + H₃O⁺ + 2 H₂O", "highest_filled_eV": -9.665}}, "mechanism": "associative: the centre takes a new group, and the bond breaks afterwards", "lowest_path_found": [{"point": "the reactants' complex", "molecules": "Ge₃H₉O⁺ + Cl⁻ + 3 H₂O", "free_energy_at_25_C_kJ_per_mol": {"ωB97M-V": 5.1, "PBE0-D3(BJ)": 4.3, "r²SCAN-D4": 10.1, "LC-ωPBE-D3(BJ)": 5.7, "ωB97M-V in C-PCM": 12.7}, "energy_without_thermal_terms_by_ωB97M-V_kJ_per_mol": -49.3, "centre": "Ge2", "centre's_charge": 0.54, "centre's_neighbours": [{"atoms": "Ge2–O4", "group": "OH₂, which leaves", "length_ang": 1.923, "bond_order": 0.59, "charge": -0.69, "hydrogen_bonds_accepted": 0}, {"atoms": "Ge2–Ge1", "group": "GeH₃", "length_ang": 2.439, "bond_order": 0.98, "charge": 0.3, "angle_from_the_leaving_atom": 102}, {"atoms": "Ge2–Ge3", "group": "GeH₃", "length_ang": 2.442, "bond_order": 0.97, "charge": 0.29, "angle_from_the_leaving_atom": 106}, {"atoms": "Ge2–H12", "group": "H", "length_ang": 1.54, "bond_order": 0.96, "charge": -0.06, "angle_from_the_leaving_atom": 99}], "imaginary_modes_counted_as_real_per_cm": ["9i"]}, {"point": "saddle 1", "what": "Between the two ends of its descents, Ge2–Cl5 forms, H21 moves from O7 to O4 and H22 moves from O8 to O7.", "unstable_mode_per_cm": "424i", "that_mode_mostly_changes": ["O7–H22", "O8–H22"], "free_energy_at_25_C_kJ_per_mol": {"ωB97M-V": 19.6, "PBE0-D3(BJ)": 22.1, "r²SCAN-D4": 21.6, "LC-ωPBE-D3(BJ)": 18.9, "ωB97M-V in C-PCM": 18.9}, "energy_without_thermal_terms_by_ωB97M-V_kJ_per_mol": -29.6, "centre": "Ge2", "centre's_charge": 0.52, "centre's_neighbours": [{"atoms": "Ge2–O4", "group": "OH, which leaves", "length_ang": 1.904, "bond_order": 0.61, "charge": -0.84, "hydrogen_bonds_accepted": 1}, {"atoms": "Ge2–Ge1", "group": "GeH₃", "length_ang": 2.438, "bond_order": 0.96, "charge": 0.26, "angle_from_the_leaving_atom": 102}, {"atoms": "Ge2–Ge3", "group": "GeH₃", "length_ang": 2.436, "bond_order": 0.97, "charge": 0.28, "angle_from_the_leaving_atom": 106}, {"atoms": "Ge2–Cl5", "group": "Cl", "length_ang": 3.092, "bond_order": 0.13, "charge": -0.78, "hydrogen_bonds_accepted": 1, "angle_from_the_leaving_atom": 170}, {"atoms": "Ge2–H12", "group": "H", "length_ang": 1.534, "bond_order": 0.95, "charge": -0.08, "angle_from_the_leaving_atom": 96}], "other_changing_bonds": [{"atoms": "O4–H21", "length_ang": 1.572, "bond_order": 0.17}, {"atoms": "O7–H21", "length_ang": 1.021, "bond_order": 0.67}, {"atoms": "O7–H22", "length_ang": 1.263, "bond_order": 0.37}, {"atoms": "O8–H22", "length_ang": 1.161, "bond_order": 0.47}], "other_imaginary_modes_counted_as_real_per_cm": ["21i"]}, {"point": "intermediate 1", "what": "an adduct", "molecules": "Ge₃H₉OCl + 3 H₂O", "free_energy_at_25_C_kJ_per_mol": {"ωB97M-V": -12.0, "PBE0-D3(BJ)": -2.3, "r²SCAN-D4": 2.0, "LC-ωPBE-D3(BJ)": -6.9, "ωB97M-V in C-PCM": -13.5}, "energy_without_thermal_terms_by_ωB97M-V_kJ_per_mol": -65.1, "centre": "Ge2", "centre's_charge": 0.37, "centre's_neighbours": [{"atoms": "Ge2–O4", "group": "OH₂, which leaves", "length_ang": 2.496, "bond_order": 0.17, "charge": -0.76, "hydrogen_bonds_accepted": 0}, {"atoms": "Ge2–Ge1", "group": "GeH₃", "length_ang": 2.443, "bond_order": 0.97, "charge": 0.3, "angle_from_the_leaving_atom": 84}, {"atoms": "Ge2–Ge3", "group": "GeH₃", "length_ang": 2.443, "bond_order": 0.97, "charge": 0.3, "angle_from_the_leaving_atom": 86}, {"atoms": "Ge2–Cl5", "group": "Cl", "length_ang": 2.393, "bond_order": 0.6, "charge": -0.51, "hydrogen_bonds_accepted": 1, "angle_from_the_leaving_atom": 178}, {"atoms": "Ge2–H12", "group": "H", "length_ang": 1.54, "bond_order": 0.95, "charge": -0.07, "angle_from_the_leaving_atom": 83}]}, {"point": "held point 1", "what": "No lower saddle was found for this part, in which Ge2–O4 breaks. In its place this is the structure relaxed with Ge2–O4 held apart, from which DFT falls to the bonded side when it's let go.", "force_left_on_that_bond_eV_per_ang": 0.05, "free_energy_at_25_C_kJ_per_mol": {"ωB97M-V": -11.6, "PBE0-D3(BJ)": -3.6, "r²SCAN-D4": 3.5, "LC-ωPBE-D3(BJ)": -10.1, "ωB97M-V in C-PCM": -4.7}, "energy_without_thermal_terms_by_ωB97M-V_kJ_per_mol": -59.0, "centre": "Ge2", "centre's_charge": 0.34, "centre's_neighbours": [{"atoms": "Ge2–O4", "group": "OH₂, which leaves", "length_ang": 3.458, "bond_order": 0, "charge": -0.83, "hydrogen_bonds_accepted": 0}, {"atoms": "Ge2–Ge1", "group": "GeH₃", "length_ang": 2.446, "bond_order": 0.97, "charge": 0.3, "angle_from_the_leaving_atom": 79}, {"atoms": "Ge2–Ge3", "group": "GeH₃", "length_ang": 2.445, "bond_order": 0.97, "charge": 0.3, "angle_from_the_leaving_atom": 77}, {"atoms": "Ge2–Cl5", "group": "Cl", "length_ang": 2.283, "bond_order": 0.75, "charge": -0.41, "hydrogen_bonds_accepted": 1, "angle_from_the_leaving_atom": 180}, {"atoms": "Ge2–H12", "group": "H", "length_ang": 1.545, "bond_order": 0.95, "charge": -0.06, "angle_from_the_leaving_atom": 79}]}, {"point": "the products' complex", "molecules": "Ge₃H₇Cl + 4 H₂O", "free_energy_at_25_C_kJ_per_mol": {"ωB97M-V": -11.8, "PBE0-D3(BJ)": -5.1, "r²SCAN-D4": 1.4, "LC-ωPBE-D3(BJ)": -7.9, "ωB97M-V in C-PCM": -13.2}, "energy_without_thermal_terms_by_ωB97M-V_kJ_per_mol": -66.0, "centre": "Ge2", "centre's_charge": 0.37, "centre's_neighbours": [{"atoms": "Ge2–O4", "group": "OH₂, which leaves", "length_ang": 2.766, "bond_order": 0.09, "charge": -0.74, "hydrogen_bonds_accepted": 1}, {"atoms": "Ge2–Ge1", "group": "GeH₃", "length_ang": 2.441, "bond_order": 0.97, "charge": 0.29}, {"atoms": "Ge2–Ge3", "group": "GeH₃", "length_ang": 2.441, "bond_order": 0.97, "charge": 0.3}, {"atoms": "Ge2–Cl5", "group": "Cl", "length_ang": 2.301, "bond_order": 0.71, "charge": -0.47, "hydrogen_bonds_accepted": 0}, {"atoms": "Ge2–H12", "group": "H", "length_ang": 1.539, "bond_order": 0.94, "charge": -0.07}]}], "barrier": {"at_25_C_kJ_per_mol": {"ωB97M-V": 19.6, "PBE0-D3(BJ)": 22.1, "r²SCAN-D4": 21.6, "LC-ωPBE-D3(BJ)": 18.9, "ωB97M-V in C-PCM": 18.9}, "range_over_the_methods_kJ_per_mol": 3.2, "that_range_as_percent_of_ωB97M-V's_barrier": 16, "by_ωB97M-V_it_runs": "from the separate reactants to saddle 1", "its_parts_by_ωB97M-V_kJ_per_mol": {"energy_in_a_vacuum": -43.3, "the_continuum": 13.7, "zero_point_energy": -1.7, "thermal_enthalpy": 2.1, "minus_T_times_entropy": 48.8}, "the_same_rise_by_the_structures'_B3LYP-D4_kJ_per_mol": 24.3}, "rates": [{"celsius": 25, "barrier_by_ωB97M-V_kJ_per_mol": 19.6, "log10_of_the_rate_per_second_with_1_mol_per_L_of_etchant_with_its_parts_together": {"ωB97M-V": 9.4, "PBE0-D3(BJ)": 8.9, "r²SCAN-D4": 9.0, "LC-ωPBE-D3(BJ)": 9.5, "ωB97M-V in C-PCM": 9.5}}, {"celsius": 80, "barrier_by_ωB97M-V_kJ_per_mol": 29.4, "log10_of_the_rate_per_second_with_1_mol_per_L_of_etchant_with_its_parts_together": {"ωB97M-V": 8.5, "PBE0-D3(BJ)": 8.2, "r²SCAN-D4": 8.2, "LC-ωPBE-D3(BJ)": 8.6, "ωB97M-V in C-PCM": 8.6}}], "another_path": {"mechanism": "associative: the centre takes a new group, and the bond breaks afterwards", "points": ["the reactants' complex", {"point": "held point 2", "what": "No lower saddle was found for this part, in which Ge2–O8 forms. In its place this is the structure relaxed with Ge2–O8 held apart, from which DFT falls to the bonded side when it's let go.", "force_left_on_that_bond_eV_per_ang": 0.07, "free_energy_at_25_C_kJ_per_mol": {"ωB97M-V": 24.2, "PBE0-D3(BJ)": 30.9, "r²SCAN-D4": 35.3, "LC-ωPBE-D3(BJ)": 25.7, "ωB97M-V in C-PCM": 34.1}, "energy_without_thermal_terms_by_ωB97M-V_kJ_per_mol": -27.1, "centre": "Ge2", "centre's_charge": 0.52, "centre's_neighbours": [{"atoms": "Ge2–O4", "group": "OH₂, which leaves", "length_ang": 1.96, "bond_order": 0.55, "charge": -0.67, "hydrogen_bonds_accepted": 0}, {"atoms": "Ge2–Ge1", "group": "GeH₃", "length_ang": 2.44, "bond_order": 0.98, "charge": 0.3, "angle_from_the_leaving_atom": 99}, {"atoms": "Ge2–Ge3", "group": "GeH₃", "length_ang": 2.439, "bond_order": 0.97, "charge": 0.31, "angle_from_the_leaving_atom": 103}, {"atoms": "Ge2–O8", "group": "OH₂", "length_ang": 3.458, "bond_order": 0, "charge": -0.83, "hydrogen_bonds_accepted": 0, "angle_from_the_leaving_atom": 168}, {"atoms": "Ge2–H12", "group": "H", "length_ang": 1.537, "bond_order": 0.95, "charge": -0.06, "angle_from_the_leaving_atom": 100}]}, {"point": "intermediate 2", "what": "an adduct", "molecules": "Ge₃H₁₁O₂⁺ + Cl⁻ + 2 H₂O", "free_energy_at_25_C_kJ_per_mol": {"ωB97M-V": 9.4, "PBE0-D3(BJ)": 19.3, "r²SCAN-D4": 21.4, "LC-ωPBE-D3(BJ)": 15.0, "ωB97M-V in C-PCM": 4.6}, "energy_without_thermal_terms_by_ωB97M-V_kJ_per_mol": -48.3, "centre": "Ge2", "centre's_charge": 0.51, "centre's_neighbours": [{"atoms": "Ge2–O4", "group": "OH₂, which leaves", "length_ang": 2.196, "bond_order": 0.32, "charge": -0.71, "hydrogen_bonds_accepted": 0}, {"atoms": "Ge2–Ge1", "group": "GeH₃", "length_ang": 2.434, "bond_order": 0.97, "charge": 0.31, "angle_from_the_leaving_atom": 91}, {"atoms": "Ge2–Ge3", "group": "GeH₃", "length_ang": 2.44, "bond_order": 0.97, "charge": 0.29, "angle_from_the_leaving_atom": 93}, {"atoms": "Ge2–O8", "group": "OH₂", "length_ang": 2.194, "bond_order": 0.32, "charge": -0.71, "hydrogen_bonds_accepted": 0, "angle_from_the_leaving_atom": 171}, {"atoms": "Ge2–H12", "group": "H", "length_ang": 1.53, "bond_order": 0.95, "charge": -0.06, "angle_from_the_leaving_atom": 85}]}, {"point": "saddle 2", "what": "Between the two ends of its descents, Ge2–Cl5 forms and Ge2–O6 breaks.", "unstable_mode_per_cm": "48i", "that_mode_mostly_changes": ["Ge2–O6", "Ge2–Cl5"], "free_energy_at_25_C_kJ_per_mol": {"ωB97M-V": 24.5, "PBE0-D3(BJ)": 35.3, "r²SCAN-D4": 40.7, "LC-ωPBE-D3(BJ)": 27.4, "ωB97M-V in C-PCM": 29.8}, "energy_without_thermal_terms_by_ωB97M-V_kJ_per_mol": -22.9, "centre": "Ge2", "centre's_charge": 0.51, "centre's_neighbours": [{"atoms": "Ge2–O4", "group": "OH₂, which leaves", "length_ang": 1.96, "bond_order": 0.55, "charge": -0.68, "hydrogen_bonds_accepted": 0}, {"atoms": "Ge2–Ge1", "group": "GeH₃", "length_ang": 2.442, "bond_order": 0.97, "charge": 0.3, "angle_from_the_leaving_atom": 102}, {"atoms": "Ge2–Ge3", "group": "GeH₃", "length_ang": 2.438, "bond_order": 0.98, "charge": 0.31, "angle_from_the_leaving_atom": 98}, {"atoms": "Ge2–Cl5", "group": "Cl", "length_ang": 3.762, "bond_order": 0, "charge": -0.84, "hydrogen_bonds_accepted": 1, "angle_from_the_leaving_atom": 149}, {"atoms": "Ge2–O6", "group": "OH₂", "length_ang": 3.404, "bond_order": 0, "charge": -0.84, "hydrogen_bonds_accepted": 0, "angle_from_the_leaving_atom": 160}, {"atoms": "Ge2–H12", "group": "H", "length_ang": 1.54, "bond_order": 0.96, "charge": -0.06, "angle_from_the_leaving_atom": 97}], "other_imaginary_modes_counted_as_real_per_cm": ["11i"]}, "intermediate 1", "held point 1", "the products' complex"], "barrier_at_25_C_kJ_per_mol": {"ωB97M-V": 24.5, "PBE0-D3(BJ)": 35.3, "r²SCAN-D4": 40.7, "LC-ωPBE-D3(BJ)": 27.4, "ωB97M-V in C-PCM": 34.1}}, "net_reaction": {"about": "That bond's reaction with the neutral reagent, between separate molecules in the continuum with no explicit water, each at 1 mol/L but for water, which is pure. Against eight measured equilibria, ωB97M-V's net reactions are 28 kJ/mol (109%) too favourable for the four in which HF replaces a borate's OH, and 6 (47%) off on average for the rest.", "smiles": "Cl + [OH][GeH]([GeH3])[GeH3] >> O + [Cl][GeH]([GeH3])[GeH3]", "free_energy_at_25_C_kJ_per_mol": {"ωB97M-V": -57.4, "PBE0-D3(BJ)": -60.9, "r²SCAN-D4": -54.7, "LC-ωPBE-D3(BJ)": -55.6, "CCSD(T)": -58.4, "ωB97M-V in C-PCM": -51.6}, "energy_without_thermal_terms_by_ωB97M-V_kJ_per_mol": -72.5}, "other_saddles_or_held_points": {"about": "These are the structures' own B3LYP-D4 energies, with no thermal terms, above the reactants' complex. None is on the paths above.", "list": [{"between": ["the reactants' complex", "the products' complex"], "is_a_saddle": false, "energy_kJ_per_mol": 36.7, "changing_bonds_ang": ["Ge–Cl 4.22"]}, {"between": ["the products' complex", "a side reaction's product"], "is_a_saddle": false, "energy_kJ_per_mol": 43.9, "changing_bonds_ang": ["Ge–Cl 3.82"]}]}, "starts_in_the_search": 10727, "series": ["Ge–OH, with H or GeH₃ on the centre, in which what changes is the number of GeH₃ groups on the centre", "GeH(GeH₃)₂–OH with each etchant"], "structures_ang": {"the separate cluster": ["O 2.057 -0.289 0.924", "Ge 0.764 0.193 -0.300", "Ge -0.419 -1.825 -1.007", "Ge -0.672 1.883 0.724", "H 1.656 -0.690 1.712", "H 1.636 0.779 -1.431", "H -1.472 -1.474 -2.078", "H 0.562 -2.861 -1.594", "H -1.140 -2.458 0.201", "H -1.389 1.284 1.951", "H 0.155 3.101 1.184", "H -1.737 2.357 -0.285"], "the reactants' complex": ["Ge 2.304 0.003 2.420", "Ge -0.043 -0.307 1.836", "Ge -1.292 1.647 1.071", "O 0.074 -1.475 0.313", "Cl -2.380 -0.053 -3.277", "O -2.165 -1.898 -0.839", "O 1.739 -0.563 -1.389", "O 0.276 1.368 -2.559", "H 2.957 -1.357 2.725", "H 3.021 0.674 1.235", "H 2.380 0.913 3.658", "H -0.836 -1.220 2.790", "H -0.361 2.559 0.252", "H -2.481 1.202 0.205", "H -1.801 2.417 2.304", "H -0.823 -1.656 -0.161", "H 2.449 -0.135 -0.884", "H -2.231 -2.808 -1.169", "H -2.248 -1.319 -1.646", "H 0.747 -1.135 -0.392", "H 0.056 2.021 -1.876", "H -0.589 0.939 -2.784", "H 1.245 0.181 -1.833"], "saddle 1": ["Ge 0.039 1.359 -1.469", "Ge -0.416 -0.860 -0.565", "Ge -0.651 -2.676 -2.171", "O -2.134 -0.635 0.225", "Cl 2.561 -1.113 -1.361", "O 2.630 0.424 1.334", "O -1.677 1.363 1.804", "O 0.551 1.093 2.712", "H 0.477 1.268 -2.944", "H 1.120 2.111 -0.671", "H -1.264 2.194 -1.410", "H 0.301 -1.236 0.738", "H -0.140 -2.234 -3.556", "H -2.140 -3.068 -2.306", "H 0.140 -3.919 -1.721", "H -2.813 -0.436 -0.438", "H 2.585 -0.059 0.467", "H 0.504 0.429 3.420", "H 3.158 1.217 1.152", "H -1.707 2.170 1.263", "H -1.933 0.595 1.182", "H -0.499 1.202 2.230", "H 1.308 0.810 2.086"], "intermediate 1": ["Ge 0.406 -1.808 -1.371", "Ge 0.927 0.579 -1.309", "Ge 0.248 2.260 0.329", "O 2.648 -0.097 0.368", "Cl -0.671 1.227 -2.968", "O -1.670 -0.399 1.676", "O -2.872 0.190 -0.763", "O 0.923 -1.169 2.160", "H 0.226 -2.194 -2.853", "H -0.896 -2.112 -0.614", "H 1.558 -2.631 -0.767", "H 2.170 0.969 -2.129", "H 0.690 1.888 1.754", "H 0.930 3.584 -0.078", "H -1.276 2.457 0.284", "H 2.077 -0.482 1.086", "H -1.854 0.384 2.216", "H 3.066 0.683 0.764", "H -2.037 -0.181 0.786", "H -2.272 0.516 -1.462", "H -3.243 -0.629 -1.126", "H 0.923 -2.135 2.088", "H 0.000 -0.896 1.930"], "held point 1": ["Ge 1.233 1.323 -1.519", "Ge 0.161 1.674 0.651", "Ge -1.195 0.026 1.846", "O -2.584 1.317 -1.422", "Cl 1.974 1.906 2.020", "O 0.864 -2.136 -0.819", "O 2.462 -1.327 1.302", "O -1.691 -1.309 -1.412", "H 2.509 0.492 -1.304", "H 0.301 0.620 -2.515", "H 1.622 2.711 -2.066", "H -0.466 3.081 0.760", "H -1.100 0.383 3.344", "H -0.673 -1.401 1.629", "H -2.661 0.132 1.390", "H -2.227 0.398 -1.387", "H 1.398 -1.798 -0.062", "H 1.420 -1.988 -1.598", "H -0.769 -1.552 -1.151", "H 2.396 -0.390 1.559", "H 2.209 -1.815 2.101", "H -2.259 -1.820 -0.817", "H -2.924 1.473 -0.529"], "the products' complex": ["Ge -0.220 -2.228 -0.057", "Ge 1.995 -1.217 0.120", "Ge 2.617 0.502 -1.497", "O 0.455 0.910 0.988", "Cl 3.363 -2.968 -0.479", "O -0.930 1.875 -1.166", "O -1.848 0.224 2.268", "O -3.230 0.907 -0.007", "H -0.106 -3.537 -0.863", "H -0.779 -2.546 1.344", "H -1.178 -1.267 -0.780", "H 2.509 -0.991 1.553", "H 3.962 0.130 -2.151", "H 1.534 0.582 -2.589", "H 2.745 1.874 -0.810", "H -0.618 1.384 -1.941", "H -1.865 -0.743 2.330", "H -2.463 1.283 -0.508", "H -0.344 1.574 -0.428", "H -0.320 0.659 1.556", "H -2.427 0.440 1.494", "H -3.849 1.644 0.100", "H 0.996 1.509 1.522"], "held point 2": ["Ge 0.362 1.295 -1.460", "Ge -0.729 -0.546 -0.289", "Ge -2.273 -1.955 -1.546", "O -1.937 0.498 0.848", "Cl 3.346 -0.400 0.317", "O -0.600 2.016 2.298", "O 1.638 0.630 2.691", "O 1.897 -2.219 -1.791", "H 1.326 0.730 -2.514", "H -0.754 2.092 -2.164", "H 1.103 2.209 -0.473", "H 0.091 -1.280 0.784", "H -3.224 -1.052 -2.349", "H -3.078 -2.840 -0.579", "H -1.450 -2.833 -2.503", "H -1.404 1.163 1.485", "H 2.340 -1.643 -1.124", "H -0.400 2.832 1.813", "H 0.277 1.550 2.423", "H 2.168 0.317 1.912", "H 2.280 1.064 3.273", "H -2.540 -0.032 1.400", "H 1.562 -1.594 -2.452"], "intermediate 2": ["Ge 2.404 -1.151 -1.788", "Ge 0.537 -0.224 -0.530", "Ge 0.282 -0.756 1.837", "O 1.664 1.614 -0.112", "Cl -2.748 1.578 1.177", "O -3.150 -1.145 -0.259", "O -0.087 3.172 1.086", "O -0.783 -1.857 -1.163", "H 2.311 -2.688 -1.770", "H 3.722 -0.709 -1.125", "H 2.375 -0.654 -3.246", "H -0.461 0.696 -1.238", "H -1.036 -1.508 2.085", "H 1.458 -1.674 2.235", "H 0.342 0.520 2.693", "H 2.427 1.487 0.476", "H -0.945 2.674 1.095", "H -3.028 -0.264 0.182", "H -3.795 -0.987 -0.966", "H 1.046 2.256 0.359", "H -0.273 3.988 0.596", "H -0.550 -2.722 -0.787", "H -1.713 -1.646 -0.837"], "saddle 2": ["Ge -0.925 1.808 0.084", "Ge 0.355 -0.215 0.562", "Ge -0.626 -2.438 0.769", "O 1.331 -0.485 -1.116", "Cl -2.925 -0.189 2.404", "O -0.312 0.700 3.772", "O -0.317 -1.332 -2.940", "O 2.588 1.646 -1.912", "H -2.241 1.457 -0.627", "H -1.191 2.603 1.371", "H -0.064 2.674 -0.864", "H 1.585 0.026 1.457", "H 0.361 -3.405 0.077", "H -1.976 -2.499 0.042", "H -0.769 -2.835 2.244", "H -1.169 0.427 3.355", "H -1.169 -0.881 -2.820", "H 3.448 1.749 -1.474", "H -0.085 1.525 3.318", "H 0.721 -0.806 -1.860", "H -0.514 -2.271 -2.791", "H 2.062 2.406 -1.611", "H 1.833 0.336 -1.440"]}, "run_times": ["search by a learned potential (OrbMol-v2) plus a model of solvation, 4 runs (11 to 23 atoms): 18 to 1,024 s each on 16 vCPUs (AMD EPYC).", "convergence of saddles, with the descents to their ends, by B3LYP-D4 in C-PCM water, in PySCF, 6 runs (23 atoms): 511 to 1,407 s each on 8 vCPUs (AMD EPYC, Intel Xeon).", "relaxation of the lowest candidates by B3LYP-D4 in C-PCM water, in PySCF, 5 runs (23 atoms): 47 to 471 s each on 8 vCPUs (AMD EPYC, Intel Xeon).", "vibrations by B3LYP-D4 in C-PCM water, in PySCF, 10 runs (11 to 23 atoms): 76 to 901 s each on 16 vCPUs (AMD EPYC, Intel Xeon).", "relaxation of the lowest candidates by B3LYP-D4 in C-PCM water, in PySCF, 5 runs (2 to 12 atoms): 16 to 324 s each on 4 vCPUs (AMD EPYC).", "vibrations by B3LYP-D4 in C-PCM water, in PySCF, 3 runs (2 to 11 atoms): 7 to 170 s each on 4 vCPUs (AMD EPYC).", "search by a learned potential (OrbMol-v2) plus a model of solvation, 2 runs (2 to 3 atoms): 9 to 10 s each on 4 vCPUs (AMD EPYC).", "def2-TZVPD single points in PySCF, in four functionals in SMD water, and in ωB97M-V also in C-PCM and a vacuum, 13 runs (2 to 23 atoms): 9 to 889 s each on 4 vCPUs (AMD EPYC, Intel Xeon)."]}